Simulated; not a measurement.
{"formula": "Ba2HfP2N6", "space_group": "R-3m", "property": "relaxed structure and formation energy", "method": {"name": "r²SCAN", "program": "dft", "known_error": "On compounds other than oxides and halides in our tests, it missed measured formation enthalpies by 0.06 eV per atom and volumes by 1.6% on average. Its competing phases and elements may have used any of our builds. Put on one zero, their energies agreed within 0.13 meV per atom in nine of ten, but about one magnetic run in fifty ended in another state."}, "notes": ["A learned potential took the relaxation's first steps, and DFT finished it. No distortion of lower symmetry was looked for, except any that an order of spins or orbitals brings, so the crystal may be unstable against one.", "The values with spin–orbit coupling rest on a further run, with no atom moved. All the others leave it out.", "The hull is built from a list of measured and predicted phases of these elements, in the same method. Most of those were relaxed by a learned potential and then loosely by DFT, which in a few left the potential's cell as it was.", "In our tests the cohesive energies of 22 transition metals missed by 0.4 eV per atom on average, and a compound carries its elements' errors in proportion.", "The formation energy is relative to bcc Ba, hcp Hf, black P (measured enthalpies usually start from red P or else from white P, which lies higher) and N₂ molecules.", "Our list of phases has no other structure of this formula, so none was compared.", "The gap in r²SCAN is typically 20 to 30% too narrow, by our tests."], "structure": {"cell": {"a": 5.705, "c": 17.565}, "sites": [["Ba", "6c", 0, 0, 0.2169], ["Hf", "3a", 0, 0, 0], ["P", "6c", 0, 0, 0.4084], ["N", "18h", 0.1589, 0.8411, 0.5909]], "relaxed_in": "r²SCAN", "before_relaxation": {"source": "a calculated one from the Alexandria database", "space_group": "R-3m", "cell": {"a": 5.742, "c": 17.719}, "sites": [["Ba", "6c", 0, 0, 0.2174], ["Hf", "3a", 0, 0, 0], ["P", "6c", 0, 0, 0.4082], ["N", "18h", 0.1591, 0.8409, 0.5913]]}}, "values": {"formation_energy_eV_per_atom": -1.204, "energy_above_hull_meV_per_atom": 96, "cohesive_energy_eV_per_atom": 5.38, "band_gap_eV": 1.59, "gap_is_direct": true, "least_direct_gap_eV": 1.59, "density_g_per_cm3": 6.03, "volume_Å3_per_atom": 15.0, "magnetic_order": "none", "formation_energy_with_spin_orbit_eV_per_atom": -1.204, "band_gap_with_spin_orbit_eV": 1.59, "least_direct_gap_with_spin_orbit_eV": 1.59, "dimensions_of_bonding": 3, "is_polar": false, "nearest_neighbours_Å": {"P–N": 1.57, "Hf–N": 2.18, "Ba–N": 2.94}, "neighbours": {"Ba": "9 N (6 at 2.94 and 3 at 3.02 Å) and 4 P (1 at 3.36 and 3 at 3.37 Å) [3 more N at 3.72 Å]", "Hf": "6 N at 2.18 Å [HfN₆ octahedron, angles 87 to 93°]", "P": "3 N at 1.57 Å and 4 Ba (1 at 3.36 and 3 at 3.37 Å)", "N": "1 P at 1.57 Å, 1 Hf at 2.18 Å (P–N–Hf 142°) and 3 Ba (2 at 2.94 and 1 at 3.02 Å)"}, "shortest_distances_of_other_pairs_Å": {"Ba–Ba": 3.74, "Ba–Hf": 3.81}, "lowest_mixture_of_other_formulas": [{"formula": "Ba3P3N7", "space_group": "P2/c", "share_of_atoms": 0.788, "formation_energy_eV_per_atom": -1.146, "structure_is_by_analogy": true}, {"formula": "Hf3N4", "space_group": "Pnma", "share_of_atoms": 0.212, "formation_energy_eV_per_atom": -1.873, "structure_is_from": "the Materials Project"}], "energy_above_that_mixture_meV_per_atom": 96}, "notes_on_the_results": {"notes": ["Through its 9 N, Ba shares faces with 3 Ba and 1 Hf, edges with 3 Hf and 3 P, and corners with 6 Ba and 3 P. Through its 6 N, Hf shares faces with 2 Ba, edges with 6 Ba, and corners with 6 P. Through its 3 N, P shares edges with 3 Ba, and corners with 3 Ba and 3 Hf.", "No moments survive from a start with parallel spins.", "The band gap is direct, at Γ."]}, "run_times": {"relaxation_and_ground_state": ["The learned potential PET-MAD, first guess at the structure, which DFT may not use (11 atoms): 15 s on 4 vCPUs (AMD EPYC).", "r²SCAN single point, 3 runs (11 atoms): from 7 s (50 k-points) to 13 s (4×4×4 k-mesh, spin-polarised) on 4 vCPUs (AMD EPYC), summing to 30 s.", "r²SCAN relaxation (11 atoms, 4×4×4 k-mesh, 6 steps): 12 s on 4 vCPUs (AMD EPYC).", "r²SCAN single point with band energies, 4 runs (11 atoms, 4×4×4 k-mesh): from 8 s (bands at 6 k-points) to 15 s (bands at 60 k-points) on 4 vCPUs (AMD EPYC), summing to 42 s.", "r²SCAN+SOC single point with band energies (11 atoms, 50 k-points, bands at 7 k-points): 15 s on 4 vCPUs (AMD EPYC).", "Together these used 7.6 vCPU-minutes."]}}